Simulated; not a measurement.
{"material": "amorphous SiO₂/largely crystalline HfO₂ with an oxide layer of 50% Ac and 50% Tl, at 3.6×10¹⁴ cations/cm²", "family": "thinner and thicker dipole layers between amorphous silica and largely crystalline hafnia", "design": {"dopant": "Ac", "codopant": "Tl", "share": 50, "cations": 4}, "added_cations_1e14_per_cm2": {"Ac": 1.81, "Tl": 1.81}, "method": "Learned potentials made this structure. NEP89 quenched the two films, and PET-MAD relaxed them, and then, with every mass set to 25 u, melted the middle of the stack at 5000 K, held it at 3200 K for 4.5 ps, cooled it to 1400 K in 9 ps and then to 100 K, and relaxed it. r²SCAN at 500 eV (PAW, Γ point, dipole correction) then relaxed it for up to 12 steps, towards 0.12 eV/Å. Atoms tagged 0 stayed where the potentials put them, and those tagged 2 moved as one body. The undoped stacks' and crystalline oxides' values were calculated beforehand in the DFT code, with the same PAW files. A threshold shift is the vacuum step of a blank, which is the same stack with a layer of HfO₂, less this stack's. The blank's layer has as many cations as this one. What HSE06 adds to the blank is taken from a blank with eight. No cell was tested for whether bonds still join the silica to the hafnia.", "check_against_measurements": "At this dose the method failed its check. With La, Al and Y, mean shifts from the blank were 0.165 V off, where predicting no shift gives 0.166, though the three came out in the measured order. From the stack with no layer, which wasn't the check's zero, they were 0.05 V off. The measured values were interpolated or scaled from other doses, and the other elements and quantities are unchecked at this one. No measured shift was compared for Ac. No measured shift was compared for Tl.", "limits": "There is no silicon channel, gate metal or fixed charge, and the layer was put at the interface by hand. The potentials have no explicit long-range electrostatics. PET-MAD's energies favour large dipoles more than r²SCAN's do, so it probably exaggerates differences between layers. The slab's free faces can set its gap. The melt's height is fixed by an assumed volume for each oxide, which the added thickness mostly repeats.", "note": "This is one small glass. Its step scatters from glass to glass by 0.6 to 1.2 V, depending on the layer, so only the mean of many is a prediction. A state's shares are as the DFT code divides it among the atoms, and another division would give other shares.", "zero_of_the_shifts": "The blank only adds HfO₂ to HfO₂, which should shift nothing, yet its vacuum step lies 0.21 ± 0.05 V from that of the stack with no layer, for an unknown cause. So the zero of these shifts is unsure by about that much, and those from the blank were mostly more negative than the measured ones.", "threshold_shift_of_all_cells_V": {"mean": -0.551, "standard_error": 0.073, "cells": 127, "mean_from_the_stack_with_no_layer": -0.332}, "r2SCAN": {"vacuum_step_hafnia_less_silica_eV": -1.141, "slab_gap_eV": 3.654, "highest_filled_state_shares": {"O": 0.53, "Si": 0.02, "Hf": 0.02, "Ac": 0.01, "Tl": 0.42}, "lowest_empty_state_shares": {"O": 0.39, "Si": 0.0, "Hf": 0.6, "Ac": 0.0, "Tl": 0.0}, "threshold_shift_V": -0.519, "largest_force_left_eV_per_angstrom": 0.081, "dopants": {"Ac": {"effective_coordination_number": 5.65, "oxygen_bond_angstrom": 2.546, "share_of_its_oxygens_on_Si": 0.45, "share_of_its_oxygens_on_Hf": 0.64}, "Tl": {"effective_coordination_number": 3.96, "oxygen_bond_angstrom": 2.657, "share_of_its_oxygens_on_Si": 0.67, "share_of_its_oxygens_on_Hf": 0.56}}, "Si_O_Si_bridges": 43, "oxygens_on_one_Si": 10, "O_O_bonds": 0}, "structure_from_the_learned_potentials": {"cell_angstrom": [10.5, 10.5, 28.0], "elements": "O Si O O O O Si O O O Si O O O Si O O Si O Si O Si O O O Si O Si Si O Si Si O O O O Si O O O O O Si O O O O O Si Si Si Si O O O O O O O O Si O O Si Si Si O O Si O Si O O Hf O Hf Hf Hf Hf O Hf O Hf Hf O O Hf O Hf O Hf O Hf O O Hf O O O Hf O Hf O O O O O O O O O O Hf O O O O O O O O O O O Hf Hf Hf O Hf O O Hf O O O O Hf O Hf O Hf O O O Ac Tl Ac O O O Tl O", "tags": "01010000100110100100010101110100001000111101111011010101101111101001001111221122122112121211222211111221222112212122211112221221111212111222212111111111", "positions_angstrom": [[2.121, 7.28, 5.216], [6.282, 8.586, 9.946], [10.264, 1.556, 7.951], [4.638, 2.358, 18.202], [2.691, 8.242, 7.705], [8.355, 8.876, 6.77], [4.831, 10.38, 6.1], [0.05, 10.174, 5.99], [6.72, 0.855, 12.741], [6.27, 8.581, 8.338], [0.687, 0.964, 6.727], [1.682, 10.186, 11.264], [1.373, 2.201, 9.816], [10.127, 7.461, 5.587], [1.183, 8.624, 11.091], [0.096, 8.623, 8.003], [5.405, 4.219, 6.366], [4.863, 5.926, 10.126], [1.073, 3.748, 7.556], [0.381, 2.865, 8.71], [3.674, 9.359, 5.521], [9.276, 3.046, 11.226], [3.021, 3.514, 5.693], [7.674, 8.18, 10.65], [0.8, 4.905, 5.232], [3.867, 6.173, 18.01], [5.774, 2.189, 10.771], [5.563, 0.741, 11.509], [0.868, 6.426, 5.8], [5.704, 4.897, 11.023], [1.425, 3.586, 5.98], [3.498, 0.993, 8.322], [4.831, 1.484, 5.625], [4.603, 10.494, 7.692], [5.888, 10.042, 10.508], [6.742, 6.724, 6.608], [9.913, 8.779, 6.54], [4.023, 2.496, 7.924], [3.455, 0.865, 9.929], [2.125, 4.903, 12.801], [8.58, 9.605, 12.822], [7.84, 3.698, 11.579], [6.857, 8.356, 6.852], [3.346, 5.858, 10.748], [1.762, 7.662, 12.286], [9.628, 3.365, 9.65], [5.63, 3.303, 13.131], [1.055, 6.288, 7.418], [2.815, 6.282, 12.26], [6.208, 3.512, 11.64], [1.317, 7.613, 8.308], [8.784, 8.304, 11.808], [0.813, 2.128, 5.577], [10.107, 8.741, 11.007], [2.126, 0.716, 7.47], [4.303, 0.586, 12.498], [3.44, 1.82, 15.425], [6.137, 9.443, 5.856], [9.157, 1.514, 11.845], [1.604, 7.676, 9.86], [2.16, 1.228, 10.871], [10.461, 3.767, 12.047], [3.88, 6.9, 13.275], [5.452, 5.758, 6.979], [8.328, 0.699, 13.016], [3.242, 7.932, 6.188], [4.287, 6.706, 6.372], [5.217, 7.475, 10.397], [4.372, 2.923, 6.381], [5.309, 5.519, 8.586], [1.352, 3.47, 12.857], [9.027, 7.13, 12.835], [2.188, 2.215, 12.161], [8.159, 6.04, 17.328], [2.634, 3.425, 20.763], [4.384, 4.839, 21.249], [5.057, 1.631, 14.238], [2.676, 3.127, 18.522], [4.384, 10.086, 21.262], [6.139, 5.951, 20.969], [6.218, 8.909, 18.696], [9.633, 3.421, 20.767], [0.884, 4.836, 21.249], [2.664, 8.843, 18.628], [7.744, 2.29, 18.176], [2.634, 0.699, 20.966], [9.623, 3.375, 18.478], [4.383, 8.712, 22.734], [1.3, 1.748, 15.876], [7.88, 3.464, 22.722], [7.976, 0.995, 16.573], [4.888, 10.268, 15.041], [9.635, 2.17, 22.351], [2.633, 8.673, 20.779], [4.381, 3.467, 22.72], [0.885, 10.084, 21.262], [0.981, 3.005, 14.337], [7.906, 9.976, 19.252], [1.139, 6.926, 15.309], [1.184, 5.802, 16.868], [8.594, 0.988, 14.574], [7.886, 4.837, 21.252], [0.884, 6.271, 22.78], [9.989, 1.94, 17.022], [4.385, 1.028, 22.779], [6.131, 3.426, 20.765], [6.132, 8.674, 20.779], [0.903, 4.212, 19.143], [8.045, 4.642, 19.141], [0.885, 1.027, 22.781], [0.887, 3.465, 22.72], [9.035, 9.759, 16.875], [2.635, 7.418, 22.358], [1.852, 3.785, 16.851], [7.89, 6.27, 22.783], [9.634, 0.694, 20.971], [6.136, 0.699, 20.969], [1.134, 10.448, 15.025], [9.74, 4.746, 17.012], [6.281, 10.301, 17.277], [10.178, 7.193, 17.627], [9.636, 5.949, 20.965], [9.632, 8.67, 20.778], [4.384, 6.272, 22.778], [6.237, 3.562, 18.525], [7.883, 10.084, 21.264], [6.135, 2.175, 22.35], [4.21, 4.845, 18.972], [4.379, 0.621, 16.96], [2.308, 1.343, 17.764], [0.865, 9.607, 19.057], [2.635, 2.175, 22.348], [4.341, 9.974, 19.107], [2.633, 5.951, 20.964], [4.783, 7.446, 18.36], [3.485, 5.807, 16.512], [9.496, 8.817, 18.596], [7.885, 1.025, 22.784], [9.636, 7.417, 22.358], [0.885, 8.712, 22.734], [6.136, 7.42, 22.36], [7.719, 7.559, 18.543], [7.88, 8.711, 22.736], [6.446, 4.94, 17.171], [3.06, 8.997, 14.371], [8.66, 4.946, 14.0], [9.787, 8.432, 14.947], [3.166, 9.416, 16.818], [6.246, 1.898, 15.826], [2.326, 6.819, 18.394], [5.367, 5.532, 14.751], [8.079, 6.925, 15.627]]}, "structure_after_r2SCAN": {"cell_angstrom": [10.5, 10.5, 28.0], "elements": "O Si O O O O Si O O O Si O O O Si O O Si O Si O Si O O O Si O Si Si O Si Si O O O O Si O O O O O Si O O O O O Si Si Si Si O O O O O O O O Si O O Si Si Si O O Si O Si O O Hf O Hf Hf Hf Hf O Hf O Hf Hf O O Hf O Hf O Hf O Hf O O Hf O O O Hf O Hf O O O O O O O O O O Hf O O O O O O O O O O O Hf Hf Hf O Hf O O Hf O O O O Hf O Hf O Hf O O O Ac Tl Ac O O O Tl O", "tags": "01010000100110100100010101110100001000111101111011010101101111101001001111221122122112121211222211111221222112212122211112221221111212111222212111111111", "positions_angstrom": [[2.121, 7.28, 5.216], [6.358, 8.606, 9.944], [10.264, 1.556, 7.951], [5.074, 2.529, 18.118], [2.691, 8.242, 7.705], [8.355, 8.876, 6.77], [4.831, 10.38, 6.1], [0.05, 10.174, 5.99], [6.937, 0.962, 12.68], [6.27, 8.581, 8.338], [0.687, 0.964, 6.727], [1.742, 10.186, 11.248], [1.38, 2.177, 9.8], [10.127, 7.461, 5.587], [1.288, 8.607, 11.086], [0.096, 8.623, 8.003], [5.405, 4.219, 6.366], [4.954, 5.957, 10.132], [1.073, 3.748, 7.556], [0.381, 2.865, 8.71], [3.674, 9.359, 5.521], [9.402, 3.065, 11.235], [3.021, 3.514, 5.693], [7.767, 8.151, 10.585], [0.8, 4.905, 5.232], [4.312, 6.339, 17.94], [5.909, 2.256, 10.733], [5.739, 0.81, 11.484], [0.868, 6.426, 5.8], [5.9, 4.975, 10.976], [1.425, 3.586, 5.98], [3.498, 0.993, 8.322], [4.831, 1.484, 5.625], [4.603, 10.494, 7.692], [6.041, 10.088, 10.497], [6.742, 6.724, 6.608], [9.913, 8.779, 6.54], [4.023, 2.496, 7.924], [3.495, 0.868, 9.922], [2.239, 4.934, 12.809], [8.664, 9.59, 12.728], [7.978, 3.697, 11.641], [6.857, 8.356, 6.852], [3.453, 5.839, 10.757], [1.916, 7.677, 12.278], [9.674, 3.418, 9.653], [5.727, 3.409, 13.089], [1.055, 6.288, 7.418], [2.956, 6.293, 12.273], [6.343, 3.577, 11.612], [1.317, 7.613, 8.308], [8.876, 8.263, 11.753], [0.813, 2.128, 5.577], [10.212, 8.707, 10.978], [2.126, 0.716, 7.47], [4.513, 0.646, 12.503], [3.786, 1.916, 15.427], [6.137, 9.443, 5.856], [9.352, 1.503, 11.764], [1.66, 7.639, 9.85], [2.199, 1.231, 10.853], [10.6, 3.772, 12.046], [4.075, 6.879, 13.235], [5.452, 5.758, 6.979], [8.528, 0.692, 12.935], [3.242, 7.932, 6.188], [4.287, 6.706, 6.372], [5.274, 7.518, 10.412], [4.372, 2.923, 6.381], [5.309, 5.519, 8.586], [1.499, 3.487, 12.847], [9.132, 7.101, 12.781], [2.301, 2.237, 12.117], [8.604, 6.202, 17.311], [3.094, 3.583, 20.717], [4.845, 4.997, 21.203], [5.357, 1.704, 14.215], [3.111, 3.297, 18.457], [4.844, 10.244, 21.216], [6.599, 6.109, 20.923], [6.675, 9.072, 18.657], [10.093, 3.579, 20.721], [1.344, 4.994, 21.203], [3.114, 8.969, 18.602], [8.148, 2.471, 18.071], [3.094, 0.857, 20.92], [10.059, 3.523, 18.414], [4.843, 8.87, 22.688], [1.678, 1.823, 15.871], [8.341, 3.622, 22.676], [8.35, 1.131, 16.511], [5.269, 10.363, 15.043], [10.095, 2.328, 22.305], [3.094, 8.831, 20.733], [4.841, 3.625, 22.674], [1.346, 10.243, 21.216], [1.201, 3.036, 14.342], [8.357, 10.151, 19.206], [1.529, 7.119, 15.275], [1.597, 5.973, 16.811], [8.907, 0.938, 14.475], [8.346, 4.995, 21.206], [1.344, 6.429, 22.734], [10.391, 2.063, 16.99], [4.845, 1.186, 22.733], [6.592, 3.585, 20.719], [6.592, 8.832, 20.733], [1.336, 4.366, 19.094], [8.492, 4.79, 19.096], [1.345, 1.185, 22.735], [1.347, 3.623, 22.674], [9.44, 9.898, 16.826], [3.095, 7.576, 22.312], [2.301, 3.962, 16.796], [8.35, 6.429, 22.736], [10.094, 0.852, 20.925], [6.597, 0.857, 20.922], [1.485, 10.54, 15.04], [10.174, 4.888, 16.962], [6.714, 10.451, 17.228], [10.61, 7.33, 17.622], [10.096, 6.107, 20.918], [10.093, 8.828, 20.732], [4.845, 6.43, 22.732], [6.661, 3.735, 18.466], [8.343, 10.242, 21.218], [6.595, 2.333, 22.304], [4.656, 5.021, 18.91], [4.783, 0.749, 16.944], [2.709, 1.506, 17.772], [1.317, 9.751, 19.023], [3.096, 2.333, 22.302], [4.794, 10.133, 19.064], [3.093, 6.109, 20.918], [5.204, 7.624, 18.32], [3.944, 6.013, 16.428], [9.951, 8.984, 18.538], [8.345, 1.184, 22.738], [10.096, 7.575, 22.312], [1.345, 8.87, 22.688], [6.596, 7.578, 22.314], [8.163, 7.727, 18.52], [8.34, 8.869, 22.69], [6.875, 5.122, 17.125], [3.399, 9.038, 14.372], [8.94, 4.998, 14.053], [10.094, 8.617, 14.84], [3.546, 9.576, 16.806], [6.641, 2.028, 15.721], [2.766, 6.953, 18.339], [5.76, 5.695, 14.655], [8.47, 7.076, 15.621]]}, "run_times": ["melt and quench of 2 cells with the learned potential PET-MAD, 64 runs (152 atoms): 2,760 to 8,044 s each on 4 vCPUs (AMD EPYC).", "r²SCAN relaxation, 127 runs (152 atoms): 263 to 1,882 s each on 16 vCPUs (AMD EPYC, Intel Xeon).", "HSE06 single point, 4 runs (152 atoms): 665 to 1,235 s each on 16 vCPUs (AMD EPYC, Intel Xeon)."]}